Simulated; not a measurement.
{"material": "amorphous La₀.₉Al₀.₁O₁.₅ on GaN", "family": "amorphous insulators on GaN and silicon carbide", "design": {"channel": "GaN", "host": "La", "guest": "Al", "share": 0.1, "nitrogen": 0}, "what": "one periodic stack of amorphous La₀.₉Al₀.₁O₁.₅ and GaN(0001), with two interfaces", "formula": "Al4Ga120La36H18N120O69", "method": "Quenched from the melt with the learned potential PET-MAD, and partly relaxed in r²SCAN with the channel's inner planes held. The barriers use this stack's line-up, HSE06 edges for the channel, and dielectric-dependent PBE0 edges for the vibrating glass. The channel is two mirrored halves, whose backs are capped with hydrogen and face each other across a gap.", "check_against_measurements": {"summary": "Barriers for holes were compared with 18 photoemission values from three groups, mostly of simple oxides on GaN. A change of insulator within one group's values was 0.63 eV off, against 1.03 eV for predicting no change, but among the metal oxides alone it was hardly better than predicting no change. Barriers for electrons failed the same check (1.6 eV off, no better than no change), and oxynitrides, the interface's own dipole and the other properties are unchecked.", "properties": {"barrier for holes": {"bar": "missed, with an error in a change of 0.63 eV, where 0.5 was allowed and predicting no change gives 1.03", "least_change_taken_as_resolved": "0.65 eV"}}, "failed": {"barrier for electrons": "an error in a change of 1.63 eV, against a bar of 0.50 and 1.60 for predicting no change"}}, "known_limit": "Against 12 measured cases on GaN and SiC, ten of this method's conduction edges were within about 0.8 eV, as often high as low. MgO's was about 3 eV too low, and that of an oxide of Al and Ti 1.5 eV too high. So a change in the barrier for electrons between insulators was no better than predicting none.", "caveats": ["By our own rule, a cell is partly crystallised if its cations' strongest Bragg peak is over half a perfect crystal's. Glassy ones have 0.15 to 0.4 of it, and some lie between.", "The hybrid's gaps of these glasses can miss those of real films by about 2 eV either way. Silica's is 9.9 eV against a measured 8.9 (Afanas'ev and Stesmans, 2000), and MgO's barriers on GaN are 2.3 eV for holes and 0.1 for electrons, against a measured 1.2 and 2.8 (Supardan and colleagues, 2019)."], "against_photoemission": "This very pair wasn't compared. In the check's La₂O₃ on GaN, the barrier for holes is 0.97 eV below one group's measured value. This design may miss by another amount.", "quench_ps": 13.8, "partly_crystallised": false, "strongest_bragg_peak_of_the_cations": 0.447, "barriers_ev": {"electrons": 1.718, "holes": 0.406}, "r2scan_gap_at_one_k_point_ev": 2.019, "largest_force_left_ev_angstrom": 0.471, "structure_from_learned_potential": {"lattice_angstrom": [[9.567, 5.524, 0.0], [-9.567, 5.524, 0.0], [0.0, 0.0, 48.7]], "sites_fractional": [["Ga", 0.0029, 0.504, 0.5778], ["Ga", 0.1733, 0.8361, 0.5784], ["Ga", 0.9841, 0.9867, 0.5765], ["Ga", 0.1663, 0.3354, 0.5777], ["Ga", 0.3363, 0.6685, 0.5784], ["Ga", 0.3307, 0.1629, 0.5684], ["Ga", 0.4933, 0.4984, 0.5762], ["Ga", 0.667, 0.8429, 0.566], ["Ga", 0.5135, 0.9996, 0.5771], ["Ga", 0.6474, 0.3224, 0.5759], ["Ga", 0.8314, 0.661, 0.579], ["Ga", 0.8303, 0.1828, 0.5769], ["N", 0.1706, 0.6706, 0.5641], ["N", 0.3413, 0.0002, 0.5636], ["N", 0.1582, 0.1588, 0.5647], ["N", 0.3304, 0.5007, 0.5632], ["N", 0.4942, 0.829, 0.5607], ["N", 0.4916, 0.3356, 0.5609], ["N", 0.6673, 0.6705, 0.5643], ["N", 0.8342, 0.0124, 0.562], ["N", 0.6635, 0.1683, 0.5616], ["N", 0.8255, 0.4931, 0.5648], ["N", 0.9994, 0.828, 0.5644], ["N", 0.0039, 0.339, 0.563], ["Ga", 0.1671, 0.6666, 0.5237], ["Ga", 0.3343, 0.9974, 0.5225], ["Ga", 0.1639, 0.1665, 0.5226], ["Ga", 0.3325, 0.5006, 0.5233], ["Ga", 0.4959, 0.8322, 0.5211], ["Ga", 0.5011, 0.3351, 0.5212], ["Ga", 0.6673, 0.6645, 0.5224], ["Ga", 0.8363, 0.0048, 0.5215], ["Ga", 0.6666, 0.1667, 0.5224], ["Ga", 0.8331, 0.4988, 0.5239], ["Ga", 0.0003, 0.8318, 0.5237], ["Ga", 0.0007, 0.3349, 0.5232], ["N", 0.0, 0.5, 0.5097], ["N", 0.1667, 0.8333, 0.5097], ["N", 0.0, 0.0, 0.5097], ["N", 0.1667, 0.3333, 0.5097], ["N", 0.3333, 0.6667, 0.5097], ["N", 0.3333, 0.1667, 0.5097], ["N", 0.5, 0.5, 0.5097], ["N", 0.6667, 0.8333, 0.5097], ["N", 0.5, 0.0, 0.5097], ["N", 0.6667, 0.3333, 0.5097], ["N", 0.8333, 0.6667, 0.5097], ["N", 0.8333, 0.1667, 0.5097], ["Ga", 0.0, 0.5, 0.4695], ["Ga", 0.1667, 0.8333, 0.4695], ["Ga", 0.0, 0.0, 0.4695], ["Ga", 0.1667, 0.3333, 0.4695], ["Ga", 0.3333, 0.6667, 0.4695], ["Ga", 0.3333, 0.1667, 0.4695], ["Ga", 0.5, 0.5, 0.4695], ["Ga", 0.6667, 0.8333, 0.4695], ["Ga", 0.5, 0.0, 0.4695], ["Ga", 0.6667, 0.3333, 0.4695], ["Ga", 0.8333, 0.6667, 0.4695], ["Ga", 0.8333, 0.1667, 0.4695], ["N", 0.1667, 0.6667, 0.4563], ["N", 0.3333, 1.0, 0.4563], ["N", 0.1667, 0.1667, 0.4563], ["N", 0.3333, 0.5, 0.4563], ["N", 0.5, 0.8333, 0.4563], ["N", 0.5, 0.3333, 0.4563], ["N", 0.6667, 0.6667, 0.4563], ["N", 0.8333, 1.0, 0.4563], ["N", 0.6667, 0.1667, 0.4563], ["N", 0.8333, 0.5, 0.4563], ["N", 0.0, 0.8333, 0.4563], ["N", 1.0, 0.3333, 0.4563], ["Ga", 0.1667, 0.6667, 0.4161], ["Ga", 0.3333, 1.0, 0.4161], ["Ga", 0.1667, 0.1667, 0.4161], ["Ga", 0.3333, 0.5, 0.4161], ["Ga", 0.5, 0.8333, 0.4161], ["Ga", 0.5, 0.3333, 0.4161], ["Ga", 0.6667, 0.6667, 0.4161], ["Ga", 0.8333, 1.0, 0.4161], ["Ga", 0.6667, 0.1667, 0.4161], ["Ga", 0.8333, 0.5, 0.4161], ["Ga", 0.0, 0.8333, 0.4161], ["Ga", 1.0, 0.3333, 0.4161], ["N", 0.0, 0.5, 0.403], ["N", 0.1667, 0.8333, 0.403], ["N", 0.0, 0.0, 0.403], ["N", 0.1667, 0.3333, 0.403], ["N", 0.3333, 0.6667, 0.403], ["N", 0.3333, 0.1667, 0.403], ["N", 0.5, 0.5, 0.403], ["N", 0.6667, 0.8333, 0.403], ["N", 0.5, 0.0, 0.403], ["N", 0.6667, 0.3333, 0.403], ["N", 0.8333, 0.6667, 0.403], ["N", 0.8333, 0.1667, 0.403], ["Ga", 0.0, 0.5, 0.3628], ["Ga", 0.1667, 0.8333, 0.3628], ["Ga", 0.0, 0.0, 0.3628], ["Ga", 0.1667, 0.3333, 0.3628], ["Ga", 0.3333, 0.6667, 0.3628], ["Ga", 0.3333, 0.1667, 0.3628], ["Ga", 0.5, 0.5, 0.3628], ["Ga", 0.6667, 0.8333, 0.3628], ["Ga", 0.5, 0.0, 0.3628], ["Ga", 0.6667, 0.3333, 0.3628], ["Ga", 0.8333, 0.6667, 0.3628], ["Ga", 0.8333, 0.1667, 0.3628], ["N", 0.1667, 0.6667, 0.3497], ["N", 0.3333, 1.0, 0.3497], ["N", 0.1667, 0.1667, 0.3497], ["N", 0.3333, 0.5, 0.3497], ["N", 0.5, 0.8333, 0.3497], ["N", 0.5, 0.3333, 0.3497], ["N", 0.6667, 0.6667, 0.3497], ["N", 0.8333, 1.0, 0.3497], ["N", 0.6667, 0.1667, 0.3497], ["N", 0.8333, 0.5, 0.3497], ["N", 0.0, 0.8333, 0.3497], ["N", 1.0, 0.3333, 0.3497], ["H", 0.3333, 1.0, 0.3287], ["H", 0.1667, 0.1667, 0.3287], ["H", 0.3333, 0.5, 0.3287], ["H", 0.5, 0.8333, 0.3287], ["H", 0.6667, 0.6667, 0.3287], ["H", 0.6667, 0.1667, 0.3287], ["H", 0.8333, 0.5, 0.3287], ["H", 0.0, 0.8333, 0.3287], ["H", 1.0, 0.3333, 0.3287], ["Ga", 0.9986, 0.4966, 0.9994], ["Ga", 0.1701, 0.8352, 0.0101], ["Ga", 0.9991, 0.0001, 0.0104], ["Ga", 0.163, 0.3291, 0.0004], ["Ga", 0.336, 0.6662, 0.9975], ["Ga", 0.3249, 0.1607, 0.0003], ["Ga", 0.5017, 0.4946, 0.9978], ["Ga", 0.6648, 0.822, 0.0007], ["Ga", 0.4984, 0.9963, 0.9985], ["Ga", 0.6675, 0.3306, 0.999], ["Ga", 0.8441, 0.6685, 0.9993], ["Ga", 0.8332, 0.1636, 0.998], ["N", 0.1677, 0.6653, 0.0129], ["N", 0.3371, 0.0012, 0.0145], ["N", 0.1656, 0.1665, 0.0156], ["N", 0.3343, 0.4987, 0.0117], ["N", 0.5001, 0.8302, 0.0124], ["N", 0.4965, 0.3263, 0.0121], ["N", 0.6708, 0.6583, 0.013], ["N", 0.8293, 0.9958, 0.0135], ["N", 0.6662, 0.1621, 0.0123], ["N", 0.8341, 0.4986, 0.0129], ["N", 0.0023, 0.8344, 0.0158], ["N", 0.9971, 0.3304, 0.013], ["Ga", 0.1671, 0.6629, 0.0541], ["Ga", 0.3374, 0.0034, 0.0547], ["Ga", 0.1695, 0.1696, 0.0553], ["Ga", 0.3346, 0.5004, 0.0524], ["Ga", 0.4993, 0.8329, 0.0527], ["Ga", 0.5007, 0.3337, 0.0526], ["Ga", 0.6666, 0.6645, 0.053], ["Ga", 0.8295, 0.0001, 0.0544], ["Ga", 0.6668, 0.1665, 0.0525], ["Ga", 0.833, 0.4992, 0.0529], ["Ga", 0.9979, 0.831, 0.0563], ["Ga", 0.9991, 0.3324, 0.053], ["N", 0.0, 0.5, 0.0665], ["N", 0.1667, 0.8333, 0.0665], ["N", 0.0, 0.0, 0.0665], ["N", 0.1667, 0.3333, 0.0665], ["N", 0.3333, 0.6667, 0.0665], ["N", 0.3333, 0.1667, 0.0665], ["N", 0.5, 0.5, 0.0665], ["N", 0.6667, 0.8333, 0.0665], ["N", 0.5, 0.0, 0.0665], ["N", 0.6667, 0.3333, 0.0665], ["N", 0.8333, 0.6667, 0.0665], ["N", 0.8333, 0.1667, 0.0665], ["Ga", 0.0, 0.5, 0.1067], ["Ga", 0.1667, 0.8333, 0.1067], ["Ga", 0.0, 0.0, 0.1067], ["Ga", 0.1667, 0.3333, 0.1067], ["Ga", 0.3333, 0.6667, 0.1067], ["Ga", 0.3333, 0.1667, 0.1067], ["Ga", 0.5, 0.5, 0.1067], ["Ga", 0.6667, 0.8333, 0.1067], ["Ga", 0.5, 0.0, 0.1067], ["Ga", 0.6667, 0.3333, 0.1067], ["Ga", 0.8333, 0.6667, 0.1067], ["Ga", 0.8333, 0.1667, 0.1067], ["N", 0.1667, 0.6667, 0.1198], ["N", 0.3333, 1.0, 0.1198], ["N", 0.1667, 0.1667, 0.1198], ["N", 0.3333, 0.5, 0.1198], ["N", 0.5, 0.8333, 0.1198], ["N", 0.5, 0.3333, 0.1198], ["N", 0.6667, 0.6667, 0.1198], ["N", 0.8333, 1.0, 0.1198], ["N", 0.6667, 0.1667, 0.1198], ["N", 0.8333, 0.5, 0.1198], ["N", 0.0, 0.8333, 0.1198], ["N", 1.0, 0.3333, 0.1198], ["Ga", 0.1667, 0.6667, 0.16], ["Ga", 0.3333, 1.0, 0.16], ["Ga", 0.1667, 0.1667, 0.16], ["Ga", 0.3333, 0.5, 0.16], ["Ga", 0.5, 0.8333, 0.16], ["Ga", 0.5, 0.3333, 0.16], ["Ga", 0.6667, 0.6667, 0.16], ["Ga", 0.8333, 1.0, 0.16], ["Ga", 0.6667, 0.1667, 0.16], ["Ga", 0.8333, 0.5, 0.16], ["Ga", 0.0, 0.8333, 0.16], ["Ga", 1.0, 0.3333, 0.16], ["N", 0.0, 0.5, 0.1731], ["N", 0.1667, 0.8333, 0.1731], ["N", 0.0, 0.0, 0.1731], ["N", 0.1667, 0.3333, 0.1731], ["N", 0.3333, 0.6667, 0.1731], ["N", 0.3333, 0.1667, 0.1731], ["N", 0.5, 0.5, 0.1731], ["N", 0.6667, 0.8333, 0.1731], ["N", 0.5, 0.0, 0.1731], ["N", 0.6667, 0.3333, 0.1731], ["N", 0.8333, 0.6667, 0.1731], ["N", 0.8333, 0.1667, 0.1731], ["Ga", 0.0, 0.5, 0.2133], ["Ga", 0.1667, 0.8333, 0.2133], ["Ga", 0.0, 0.0, 0.2133], ["Ga", 0.1667, 0.3333, 0.2133], ["Ga", 0.3333, 0.6667, 0.2133], ["Ga", 0.3333, 0.1667, 0.2133], ["Ga", 0.5, 0.5, 0.2133], ["Ga", 0.6667, 0.8333, 0.2133], ["Ga", 0.5, 0.0, 0.2133], ["Ga", 0.6667, 0.3333, 0.2133], ["Ga", 0.8333, 0.6667, 0.2133], ["Ga", 0.8333, 0.1667, 0.2133], ["N", 0.1667, 0.6667, 0.2265], ["N", 0.3333, 1.0, 0.2265], ["N", 0.1667, 0.1667, 0.2265], ["N", 0.3333, 0.5, 0.2265], ["N", 0.5, 0.8333, 0.2265], ["N", 0.5, 0.3333, 0.2265], ["N", 0.6667, 0.6667, 0.2265], ["N", 0.8333, 1.0, 0.2265], ["N", 0.6667, 0.1667, 0.2265], ["N", 0.8333, 0.5, 0.2265], ["N", 0.0, 0.8333, 0.2265], ["N", 1.0, 0.3333, 0.2265], ["H", 0.3333, 1.0, 0.2474], ["H", 0.1667, 0.1667, 0.2474], ["H", 0.3333, 0.5, 0.2474], ["H", 0.5, 0.8333, 0.2474], ["H", 0.6667, 0.6667, 0.2474], ["H", 0.6667, 0.1667, 0.2474], ["H", 0.8333, 0.5, 0.2474], ["H", 0.0, 0.8333, 0.2474], ["H", 1.0, 0.3333, 0.2474], ["O", 0.4713, 0.9852, 0.9611], ["La", 0.1639, 0.0542, 0.7041], ["O", 0.4865, 0.3974, 0.8322], ["O", 0.011, 0.5122, 0.962], ["O", 0.5065, 0.5752, 0.7072], ["O", 0.3863, 0.6767, 0.8324], ["O", 0.6702, 0.7984, 0.964], ["La", 0.1679, 0.501, 0.7608], ["Al", 0.0666, 0.225, 0.8774], ["O", 0.5725, 0.9705, 0.6103], ["La", 0.8989, 0.2241, 0.8264], ["La", 0.3446, 0.0467, 0.7688], ["La", 0.3709, 0.8153, 0.7155], ["O", 0.1501, 0.2917, 0.964], ["O", 0.4406, 0.0974, 0.8177], ["O", 0.8418, 0.8948, 0.9167], ["O", 0.1473, 0.8595, 0.7927], ["O", 0.2288, 0.7225, 0.6765], ["O", 0.1982, 0.4109, 0.7225], ["O", 0.174, 0.3296, 0.6151], ["O", 0.4297, 0.8762, 0.7759], ["La", 0.9806, 0.0777, 0.7679], ["O", 0.8348, 0.0922, 0.6729], ["La", 0.597, 0.8418, 0.7933], ["O", 0.6747, 0.3275, 0.9614], ["O", 0.4531, 0.2078, 0.8881], ["O", 0.8695, 0.9324, 0.8062], ["La", 0.3059, 0.4658, 0.9366], ["La", 0.417, 0.9277, 0.6439], ["O", 0.7157, 0.1451, 0.725], ["La", 0.631, 0.7234, 0.6274], ["O", 0.9419, 0.4375, 0.6742], ["La", 0.1873, 0.5396, 0.6451], ["O", 0.2697, 0.1115, 0.9647], ["O", 0.7866, 0.3567, 0.8447], ["O", 0.7453, 0.5624, 0.7156], ["O", 0.9241, 0.3936, 0.7432], ["La", 0.7264, 0.66, 0.9355], ["La", 0.0633, 0.0673, 0.9385], ["La", 0.3129, 0.4383, 0.8191], ["La", 0.1547, 0.735, 0.9423], ["O", 0.4984, 0.5049, 0.6139], ["O", 0.9599, 0.0705, 0.7209], ["O", 0.7435, 0.5681, 0.7903], ["O", 0.6961, 0.8173, 0.753], ["O", 0.484, 0.5647, 0.8995], ["O", 0.0917, 0.303, 0.7926], ["La", 0.945, 0.5755, 0.8711], ["La", 0.7308, 0.9066, 0.7023], ["O", 0.7198, 0.7302, 0.6692], ["O", 0.8838, 0.1684, 0.8783], ["La", 0.6506, 0.9537, 0.9357], ["O", 0.1427, 0.6186, 0.9038], ["O", 0.5321, 0.8789, 0.6808], ["O", 0.1272, 0.0788, 0.6559], ["La", 0.8523, 0.3415, 0.9327], ["La", 0.3768, 0.6987, 0.8788], ["Al", 0.6459, 0.5714, 0.6881], ["La", 0.306, 0.847, 0.8205], ["O", 0.9077, 0.9368, 0.6122], ["O", 0.7944, 0.6728, 0.8586], ["O", 0.6055, 0.4252, 0.6676], ["O", 0.8341, 0.1474, 0.9603], ["La", 0.6336, 0.3288, 0.8071], ["O", 0.0546, 0.0664, 0.8649], ["O", 0.1563, 0.2552, 0.9089], ["La", 0.8062, 0.9082, 0.8684], ["O", 0.914, 0.7185, 0.9638], ["O", 0.5952, 0.8815, 0.8899], ["O", 0.7714, 0.2116, 0.7878], ["O", 0.3766, 0.9067, 0.8684], ["O", 0.3697, 0.2847, 0.7087], ["La", 0.5797, 0.4536, 0.8747], ["O", 0.2838, 0.4133, 0.6682], ["O", 0.5793, 0.2822, 0.6114], ["O", 0.317, 0.6642, 0.9596], ["La", 0.3804, 0.2925, 0.6419], ["O", 0.1684, 0.0794, 0.7551], ["La", 0.9267, 0.7619, 0.8115], ["O", 0.4226, 0.122, 0.665], ["La", 0.611, 0.5709, 0.7534], ["O", 0.8102, 0.647, 0.617], ["O", 0.8433, 0.2372, 0.613], ["O", 0.0149, 0.5351, 0.6151], ["La", 0.4676, 0.1723, 0.9367], ["O", 0.649, 0.1498, 0.9154], ["La", 0.6067, 0.0963, 0.8688], ["La", 0.9852, 0.6168, 0.7077], ["O", 0.6908, 0.0002, 0.8351], ["O", 0.7846, 0.5015, 0.9072], ["La", 0.0184, 0.8379, 0.6421], ["O", 0.094, 0.7738, 0.8483], ["O", 0.1755, 0.9451, 0.9177], ["O", 0.3595, 0.0152, 0.7218], ["O", 0.4127, 0.5643, 0.7778], ["Al", 0.753, 0.2563, 0.7538], ["La", 0.9493, 0.2703, 0.704], ["La", 0.2324, 0.0126, 0.8736], ["O", 0.1645, 0.6759, 0.7378], ["Al", 0.3383, 0.4242, 0.7022], ["O", 0.205, 0.8738, 0.6154], ["La", 0.9678, 0.1449, 0.6352], ["La", 0.5483, 0.2306, 0.7031], ["O", 0.6017, 0.2808, 0.7572], ["La", 0.7893, 0.4072, 0.6345], ["O", 0.5012, 0.4862, 0.9599], ["O", 0.3694, 0.6859, 0.6161], ["O", 0.0255, 0.8236, 0.6898], ["O", 0.1382, 0.3644, 0.8537]]}, "structure_after_r2scan": {"lattice_angstrom": [[9.567, 5.524, 0.0], [-9.567, 5.524, 0.0], [0.0, 0.0, 48.7]], "sites_fractional": [["Ga", 0.0033, 0.5039, 0.5779], ["Ga", 0.1802, 0.8411, 0.5771], ["Ga", 0.9865, 0.9847, 0.5772], ["Ga", 0.1687, 0.3356, 0.5773], ["Ga", 0.3391, 0.6702, 0.5762], ["Ga", 0.3357, 0.1659, 0.5693], ["Ga", 0.4961, 0.5029, 0.5773], ["Ga", 0.6634, 0.8563, 0.5746], ["Ga", 0.5181, 0.9988, 0.5725], ["Ga", 0.6517, 0.3247, 0.5757], ["Ga", 0.8358, 0.6641, 0.5795], ["Ga", 0.8337, 0.1781, 0.5787], ["N", 0.1701, 0.6703, 0.5637], ["N", 0.3474, 0.0049, 0.562], ["N", 0.1617, 0.1587, 0.5648], ["N", 0.3324, 0.5004, 0.5628], ["N", 0.4931, 0.8272, 0.5585], ["N", 0.4957, 0.3392, 0.5613], ["N", 0.67, 0.6785, 0.5664], ["N", 0.8381, 0.0117, 0.5628], ["N", 0.6712, 0.172, 0.5615], ["N", 0.8276, 0.4951, 0.5647], ["N", 0.0037, 0.8286, 0.5641], ["N", 0.0048, 0.3392, 0.5634], ["Ga", 0.1672, 0.6665, 0.5237], ["Ga", 0.3347, 0.9985, 0.5219], ["Ga", 0.1637, 0.1659, 0.5231], ["Ga", 0.3333, 0.5003, 0.5232], ["Ga", 0.4986, 0.8315, 0.5204], ["Ga", 0.5013, 0.336, 0.5217], ["Ga", 0.6677, 0.669, 0.5245], ["Ga", 0.8341, 0.0027, 0.5231], ["Ga", 0.6687, 0.168, 0.5222], ["Ga", 0.8333, 0.4997, 0.5241], ["Ga", 0.0001, 0.8319, 0.5238], ["Ga", 0.0003, 0.3344, 0.5238], ["N", 0.0, 0.5, 0.5097], ["N", 0.1667, 0.8333, 0.5097], ["N", 0.0, 0.0, 0.5097], ["N", 0.1667, 0.3333, 0.5097], ["N", 0.3333, 0.6667, 0.5097], ["N", 0.3333, 0.1667, 0.5097], ["N", 0.5, 0.5, 0.5097], ["N", 0.6667, 0.8333, 0.5097], ["N", 0.5, 0.0, 0.5097], ["N", 0.6667, 0.3333, 0.5097], ["N", 0.8333, 0.6667, 0.5097], ["N", 0.8333, 0.1667, 0.5097], ["Ga", 0.0, 0.5, 0.4695], ["Ga", 0.1667, 0.8333, 0.4695], ["Ga", 0.0, 0.0, 0.4695], ["Ga", 0.1667, 0.3333, 0.4695], ["Ga", 0.3333, 0.6667, 0.4695], ["Ga", 0.3333, 0.1667, 0.4695], ["Ga", 0.5, 0.5, 0.4695], ["Ga", 0.6667, 0.8333, 0.4695], ["Ga", 0.5, 0.0, 0.4695], ["Ga", 0.6667, 0.3333, 0.4695], ["Ga", 0.8333, 0.6667, 0.4695], ["Ga", 0.8333, 0.1667, 0.4695], ["N", 0.1667, 0.6667, 0.4563], ["N", 0.3333, 1.0, 0.4563], ["N", 0.1667, 0.1667, 0.4563], ["N", 0.3333, 0.5, 0.4563], ["N", 0.5, 0.8333, 0.4563], ["N", 0.5, 0.3333, 0.4563], ["N", 0.6667, 0.6667, 0.4563], ["N", 0.8333, 1.0, 0.4563], ["N", 0.6667, 0.1667, 0.4563], ["N", 0.8333, 0.5, 0.4563], ["N", 0.0, 0.8333, 0.4563], ["N", 1.0, 0.3333, 0.4563], ["Ga", 0.1667, 0.6667, 0.4161], ["Ga", 0.3333, 1.0, 0.4161], ["Ga", 0.1667, 0.1667, 0.4161], ["Ga", 0.3333, 0.5, 0.4161], ["Ga", 0.5, 0.8333, 0.4161], ["Ga", 0.5, 0.3333, 0.4161], ["Ga", 0.6667, 0.6667, 0.4161], ["Ga", 0.8333, 1.0, 0.4161], ["Ga", 0.6667, 0.1667, 0.4161], ["Ga", 0.8333, 0.5, 0.4161], ["Ga", 0.0, 0.8333, 0.4161], ["Ga", 1.0, 0.3333, 0.4161], ["N", 0.0, 0.5, 0.403], ["N", 0.1667, 0.8333, 0.403], ["N", 0.0, 0.0, 0.403], ["N", 0.1667, 0.3333, 0.403], ["N", 0.3333, 0.6667, 0.403], ["N", 0.3333, 0.1667, 0.403], ["N", 0.5, 0.5, 0.403], ["N", 0.6667, 0.8333, 0.403], ["N", 0.5, 0.0, 0.403], ["N", 0.6667, 0.3333, 0.403], ["N", 0.8333, 0.6667, 0.403], ["N", 0.8333, 0.1667, 0.403], ["Ga", 0.0, 0.5, 0.3628], ["Ga", 0.1667, 0.8333, 0.3628], ["Ga", 0.0, 0.0, 0.3628], ["Ga", 0.1667, 0.3333, 0.3628], ["Ga", 0.3333, 0.6667, 0.3628], ["Ga", 0.3333, 0.1667, 0.3628], ["Ga", 0.5, 0.5, 0.3628], ["Ga", 0.6667, 0.8333, 0.3628], ["Ga", 0.5, 0.0, 0.3628], ["Ga", 0.6667, 0.3333, 0.3628], ["Ga", 0.8333, 0.6667, 0.3628], ["Ga", 0.8333, 0.1667, 0.3628], ["N", 0.1667, 0.6667, 0.3497], ["N", 0.3333, 1.0, 0.3497], ["N", 0.1667, 0.1667, 0.3497], ["N", 0.3333, 0.5, 0.3497], ["N", 0.5, 0.8333, 0.3497], ["N", 0.5, 0.3333, 0.3497], ["N", 0.6667, 0.6667, 0.3497], ["N", 0.8333, 1.0, 0.3497], ["N", 0.6667, 0.1667, 0.3497], ["N", 0.8333, 0.5, 0.3497], ["N", 0.0, 0.8333, 0.3497], ["N", 1.0, 0.3333, 0.3497], ["H", 0.3333, 1.0, 0.3287], ["H", 0.1667, 0.1667, 0.3287], ["H", 0.3333, 0.5, 0.3287], ["H", 0.5, 0.8333, 0.3287], ["H", 0.6667, 0.6667, 0.3287], ["H", 0.6667, 0.1667, 0.3287], ["H", 0.8333, 0.5, 0.3287], ["H", 0.0, 0.8333, 0.3287], ["H", 1.0, 0.3333, 0.3287], ["Ga", 0.997, 0.4966, 0.9984], ["Ga", 0.1703, 0.8372, 0.0092], ["Ga", 0.0, 0.0011, 0.0094], ["Ga", 0.1622, 0.3298, 0.0005], ["Ga", 0.3348, 0.6696, 0.9968], ["Ga", 0.3227, 0.1596, 0.0002], ["Ga", 0.5007, 0.4945, 0.9979], ["Ga", 0.6627, 0.8225, 0.0003], ["Ga", 0.4987, 0.9986, 0.9984], ["Ga", 0.6671, 0.3317, 0.9982], ["Ga", 0.8427, 0.6686, 0.9991], ["Ga", 0.8336, 0.1662, 0.9974], ["N", 0.1661, 0.6661, 0.0127], ["N", 0.3372, 0.0019, 0.0149], ["N", 0.1653, 0.1676, 0.0159], ["N", 0.3341, 0.5012, 0.0115], ["N", 0.499, 0.8317, 0.0126], ["N", 0.4954, 0.3261, 0.0122], ["N", 0.6701, 0.6593, 0.0129], ["N", 0.8296, 0.9965, 0.013], ["N", 0.6672, 0.1642, 0.0123], ["N", 0.8335, 0.4993, 0.0128], ["N", 0.0018, 0.8347, 0.0157], ["N", 0.9968, 0.3318, 0.013], ["Ga", 0.1668, 0.6631, 0.0535], ["Ga", 0.3372, 0.0031, 0.0545], ["Ga", 0.1692, 0.1695, 0.0551], ["Ga", 0.3345, 0.5009, 0.052], ["Ga", 0.4989, 0.8331, 0.0525], ["Ga", 0.5005, 0.3334, 0.0523], ["Ga", 0.6666, 0.6646, 0.0527], ["Ga", 0.8296, 0.0002, 0.0538], ["Ga", 0.6669, 0.1668, 0.0522], ["Ga", 0.8328, 0.4991, 0.0526], ["Ga", 0.998, 0.8313, 0.0558], ["Ga", 0.9989, 0.3327, 0.0527], ["N", 0.0, 0.5, 0.0665], ["N", 0.1667, 0.8333, 0.0665], ["N", 0.0, 0.0, 0.0665], ["N", 0.1667, 0.3333, 0.0665], ["N", 0.3333, 0.6667, 0.0665], ["N", 0.3333, 0.1667, 0.0665], ["N", 0.5, 0.5, 0.0665], ["N", 0.6667, 0.8333, 0.0665], ["N", 0.5, 0.0, 0.0665], ["N", 0.6667, 0.3333, 0.0665], ["N", 0.8333, 0.6667, 0.0665], ["N", 0.8333, 0.1667, 0.0665], ["Ga", 0.0, 0.5, 0.1067], ["Ga", 0.1667, 0.8333, 0.1067], ["Ga", 0.0, 0.0, 0.1067], ["Ga", 0.1667, 0.3333, 0.1067], ["Ga", 0.3333, 0.6667, 0.1067], ["Ga", 0.3333, 0.1667, 0.1067], ["Ga", 0.5, 0.5, 0.1067], ["Ga", 0.6667, 0.8333, 0.1067], ["Ga", 0.5, 0.0, 0.1067], ["Ga", 0.6667, 0.3333, 0.1067], ["Ga", 0.8333, 0.6667, 0.1067], ["Ga", 0.8333, 0.1667, 0.1067], ["N", 0.1667, 0.6667, 0.1198], ["N", 0.3333, 1.0, 0.1198], ["N", 0.1667, 0.1667, 0.1198], ["N", 0.3333, 0.5, 0.1198], ["N", 0.5, 0.8333, 0.1198], ["N", 0.5, 0.3333, 0.1198], ["N", 0.6667, 0.6667, 0.1198], ["N", 0.8333, 1.0, 0.1198], ["N", 0.6667, 0.1667, 0.1198], ["N", 0.8333, 0.5, 0.1198], ["N", 0.0, 0.8333, 0.1198], ["N", 1.0, 0.3333, 0.1198], ["Ga", 0.1667, 0.6667, 0.16], ["Ga", 0.3333, 1.0, 0.16], ["Ga", 0.1667, 0.1667, 0.16], ["Ga", 0.3333, 0.5, 0.16], ["Ga", 0.5, 0.8333, 0.16], ["Ga", 0.5, 0.3333, 0.16], ["Ga", 0.6667, 0.6667, 0.16], ["Ga", 0.8333, 1.0, 0.16], ["Ga", 0.6667, 0.1667, 0.16], ["Ga", 0.8333, 0.5, 0.16], ["Ga", 0.0, 0.8333, 0.16], ["Ga", 1.0, 0.3333, 0.16], ["N", 0.0, 0.5, 0.1731], ["N", 0.1667, 0.8333, 0.1731], ["N", 0.0, 0.0, 0.1731], ["N", 0.1667, 0.3333, 0.1731], ["N", 0.3333, 0.6667, 0.1731], ["N", 0.3333, 0.1667, 0.1731], ["N", 0.5, 0.5, 0.1731], ["N", 0.6667, 0.8333, 0.1731], ["N", 0.5, 0.0, 0.1731], ["N", 0.6667, 0.3333, 0.1731], ["N", 0.8333, 0.6667, 0.1731], ["N", 0.8333, 0.1667, 0.1731], ["Ga", 0.0, 0.5, 0.2133], ["Ga", 0.1667, 0.8333, 0.2133], ["Ga", 0.0, 0.0, 0.2133], ["Ga", 0.1667, 0.3333, 0.2133], ["Ga", 0.3333, 0.6667, 0.2133], ["Ga", 0.3333, 0.1667, 0.2133], ["Ga", 0.5, 0.5, 0.2133], ["Ga", 0.6667, 0.8333, 0.2133], ["Ga", 0.5, 0.0, 0.2133], ["Ga", 0.6667, 0.3333, 0.2133], ["Ga", 0.8333, 0.6667, 0.2133], ["Ga", 0.8333, 0.1667, 0.2133], ["N", 0.1667, 0.6667, 0.2265], ["N", 0.3333, 1.0, 0.2265], ["N", 0.1667, 0.1667, 0.2265], ["N", 0.3333, 0.5, 0.2265], ["N", 0.5, 0.8333, 0.2265], ["N", 0.5, 0.3333, 0.2265], ["N", 0.6667, 0.6667, 0.2265], ["N", 0.8333, 1.0, 0.2265], ["N", 0.6667, 0.1667, 0.2265], ["N", 0.8333, 0.5, 0.2265], ["N", 0.0, 0.8333, 0.2265], ["N", 1.0, 0.3333, 0.2265], ["H", 0.3333, 1.0, 0.2474], ["H", 0.1667, 0.1667, 0.2474], ["H", 0.3333, 0.5, 0.2474], ["H", 0.5, 0.8333, 0.2474], ["H", 0.6667, 0.6667, 0.2474], ["H", 0.6667, 0.1667, 0.2474], ["H", 0.8333, 0.5, 0.2474], ["H", 0.0, 0.8333, 0.2474], ["H", 1.0, 0.3333, 0.2474], ["O", 0.4718, 0.9907, 0.9614], ["La", 0.1585, 0.0556, 0.707], ["O", 0.4802, 0.3949, 0.833], ["O", 0.0053, 0.5083, 0.9613], ["O", 0.475, 0.5641, 0.7071], ["O", 0.3675, 0.6789, 0.838], ["O", 0.6549, 0.7943, 0.9639], ["La", 0.1845, 0.5329, 0.7625], ["Al", 0.0629, 0.2425, 0.8812], ["O", 0.6206, 0.9551, 0.6025], ["La", 0.9106, 0.2488, 0.8289], ["La", 0.3558, 0.0371, 0.7681], ["La", 0.3433, 0.822, 0.7037], ["O", 0.1489, 0.2899, 0.9645], ["O", 0.4453, 0.0937, 0.8179], ["O", 0.8329, 0.8965, 0.9175], ["O", 0.1328, 0.809, 0.7882], ["O", 0.2441, 0.764, 0.662], ["O", 0.1953, 0.3763, 0.7316], ["O", 0.1819, 0.3355, 0.6146], ["O", 0.4207, 0.8676, 0.7783], ["La", 0.0178, 0.1336, 0.7681], ["O", 0.8677, 0.119, 0.6739], ["La", 0.6424, 0.9204, 0.791], ["O", 0.6712, 0.3312, 0.961], ["O", 0.4443, 0.2112, 0.8886], ["O", 0.8868, 0.9559, 0.8019], ["La", 0.3056, 0.4693, 0.938], ["La", 0.4622, 0.9438, 0.638], ["O", 0.7196, 0.1495, 0.7229], ["La", 0.6619, 0.7008, 0.6326], ["O", 0.9031, 0.4481, 0.6801], ["La", 0.2035, 0.547, 0.6406], ["O", 0.2587, 0.0984, 0.9656], ["O", 0.7924, 0.3754, 0.8414], ["O", 0.6948, 0.5211, 0.7189], ["O", 0.9193, 0.3971, 0.7461], ["La", 0.7173, 0.6608, 0.9352], ["La", 0.0565, 0.0697, 0.9377], ["La", 0.312, 0.455, 0.8226], ["La", 0.1385, 0.7372, 0.9421], ["O", 0.4954, 0.4958, 0.6148], ["O", 0.965, 0.0829, 0.7231], ["O", 0.7346, 0.5774, 0.7885], ["O", 0.6812, 0.8274, 0.7508], ["O", 0.4811, 0.5733, 0.902], ["O", 0.0988, 0.344, 0.7966], ["La", 0.9347, 0.5939, 0.8697], ["La", 0.7324, 0.9369, 0.7042], ["O", 0.728, 0.7399, 0.6777], ["O", 0.8941, 0.2154, 0.8887], ["La", 0.6509, 0.9623, 0.9356], ["O", 0.1203, 0.6252, 0.9036], ["O", 0.5343, 0.8716, 0.6755], ["O", 0.1581, 0.0702, 0.656], ["La", 0.8504, 0.3429, 0.9291], ["La", 0.3642, 0.7078, 0.8828], ["Al", 0.6248, 0.5701, 0.6913], ["La", 0.2972, 0.8406, 0.8213], ["O", 0.9239, 0.9334, 0.6134], ["O", 0.7755, 0.6772, 0.8603], ["O", 0.6054, 0.4587, 0.664], ["O", 0.8359, 0.1513, 0.96], ["La", 0.6254, 0.3428, 0.807], ["O", 0.0343, 0.0815, 0.8662], ["O", 0.172, 0.2623, 0.9094], ["La", 0.7972, 0.9049, 0.8691], ["O", 0.9084, 0.7203, 0.9636], ["O", 0.5901, 0.8923, 0.8898], ["O", 0.7845, 0.1648, 0.7837], ["O", 0.3624, 0.9117, 0.8696], ["O", 0.3631, 0.2805, 0.698], ["La", 0.5679, 0.4565, 0.876], ["O", 0.2094, 0.3934, 0.6743], ["O", 0.5825, 0.2723, 0.6108], ["O", 0.3114, 0.669, 0.9593], ["La", 0.3977, 0.2802, 0.6443], ["O", 0.1818, 0.082, 0.7576], ["La", 0.9306, 0.777, 0.8062], ["O", 0.5007, 0.1491, 0.6625], ["La", 0.5875, 0.5927, 0.7553], ["O", 0.8276, 0.6419, 0.6178], ["O", 0.8525, 0.2315, 0.6149], ["O", 0.0168, 0.532, 0.6154], ["La", 0.4637, 0.1786, 0.9372], ["O", 0.6361, 0.152, 0.9156], ["La", 0.5917, 0.0978, 0.8691], ["La", 0.9421, 0.6057, 0.7156], ["O", 0.7161, 0.0271, 0.8384], ["O", 0.7735, 0.5021, 0.906], ["La", 0.063, 0.8309, 0.6447], ["O", 0.0812, 0.8003, 0.8467], ["O", 0.158, 0.9443, 0.9168], ["O", 0.3662, 0.0315, 0.7201], ["O", 0.395, 0.5566, 0.7801], ["Al", 0.7572, 0.2435, 0.7542], ["La", 0.9762, 0.3021, 0.7039], ["La", 0.2211, 0.0244, 0.8733], ["O", 0.1646, 0.6401, 0.7252], ["Al", 0.3116, 0.4085, 0.7036], ["O", 0.2355, 0.8981, 0.6125], ["La", 0.9929, 0.144, 0.6367], ["La", 0.565, 0.2451, 0.7051], ["O", 0.6022, 0.2545, 0.7607], ["La", 0.7899, 0.3961, 0.6366], ["O", 0.4986, 0.4813, 0.9601], ["O", 0.3799, 0.697, 0.6132], ["O", 0.0521, 0.8195, 0.694], ["O", 0.1326, 0.3761, 0.8564]]}, "definitions": "The barrier for holes is the channel's valence edge less the insulator's, and that for electrons is the insulator's conduction edge less the channel's. By our own rule, the glass's valence edge passes over one filled level for every 20 anions, which in oxides usually puts it 0.2 to 0.7 eV under the highest, and with nitrogen can put it further. Its conduction edge passes over up to as many empty levels that are spread over fewer than ten atoms.", "run_times": ["r²SCAN and HSE06 on the channel's crystal (4 atoms): 11 s on 16 vCPUs (Intel Xeon).", "melt, quench and vibrations of the glass with PET-MAD, 6 runs (95 atoms): 807 to 944 s each on 4 vCPUs (Intel Xeon).", "r²SCAN relaxation of the glass in the DFT code, 6 runs (95 atoms): 131 to 1,472 s each on 16 vCPUs (AMD EPYC, Intel Xeon).", "levels of the glass in the DFT code, once with HSE06 and twice with dielectric-dependent PBE0, 6 runs (95 atoms): 270 to 1,296 s each on 16 vCPUs (AMD EPYC, Intel Xeon).", "melt and quench of the insulator on the channel with PET-MAD, 10 runs (277 atoms): 631 to 1,499 s each on 16 vCPUs (AMD EPYC, Intel Xeon).", "r²SCAN relaxation of the stack in the DFT code, 10 runs (367 atoms): 389 to 1,281 s each on 16 vCPUs (AMD EPYC, Intel Xeon)."]}